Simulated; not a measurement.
{"property": "capture of carriers at a defect's level", "host": "Hf₀.₅Zr₀.₅O₂ in hafnia's polar orthorhombic form, with Hf and Zr in alternate (001) planes", "formula": "HfZrO4", "space_group": "Pc", "defect": "W on a site of Hf", "symbol": "W_Hf", "level": "(-5/-6)", "series": ["Capture at the levels of W_Hf in Hf₀.₅Zr₀.₅O₂ in hafnia's polar orthorhombic form, with Hf and Zr in alternate (001) planes", "Capture at the (-5/-6) level of W_Hf in Hf₀.₅Zr₀.₅O₂ in hafnia's polar orthorhombic form, with Hf and Zr in alternate (001) planes, alone and with a neighbouring defect", "Capture at the (-5/-6) level of defects on a site of Hf in Hf₀.₅Zr₀.₅O₂ in hafnia's polar orthorhombic form, with Hf and Zr in alternate (001) planes", "Capture at the (-5/-6) level of W on a cation's site, in several hosts"], "method": "Every value is calculated by DFT, and not measured, in our plane-wave PAW DFT code. Each is under its method's name: the screened hybrid HSE06; DD-r²SCAN, which is r²SCAN with a share of 1/ε∞ = 0.205 of unscreened exact exchange; the middle-range hybrid HISS; or plain r²SCAN, whose gap is too narrow. The cell has 144 sites, on r²SCAN's lattice, with one mean-value k-point and smooth cutoffs centred on 510 eV (HSE06 and HISS) and 540 eV (DD-r²SCAN and r²SCAN). Each charge's start came from a search of many sites, shapes and spins in r²SCAN and HSE06, on an earlier build. HSE06 relaxed those starts. To find two states that a downhill path joins, one charge's structure is then given the other charge and relaxed. Each method relaxed both states at those spins, and followed each along the line through the minima, with closed shells kept unpolarised. Lower electronic states were searched for at both minima's structures, and not at the other points. The points take a looser SCF tolerance than the default, which moved a test's energy by under 0.2 meV. Where the carrier leaves its orbital on the defect, the difference of the two curves is extended as a straight line. Levels have Kumagai and Oba's correction (Phys. Rev. B 89, 195205), and count from that method's own band edges. The ions beyond the cell are added, as a second vibration that a point charge displaces, to the relaxation energies, Huang–Rhys factors, light, barriers and cross-sections. Cross-sections follow Alkauskas, Yan and Van de Walle (Phys. Rev. B 90, 075202), on each method's anharmonic curves. All take HSE06's electron–phonon coupling with the bands within 26 meV of the edge, uncorrected for the cell's charge, and a point charge's Sommerfeld factor at HSE06's harmonic mean mass. That analysis is by our own code. There is no spin–orbit coupling, dispersion term, vibrational entropy or narrowing of the gap by vibrations.", "lab_check": {"result": "This kind missed most of the marks that were set before it was compared with measurements. Only its levels passed. The figures are HSE06's, mostly for Si, Ge and GaN, and no gate oxide or silicon nitride was checked.", "levels": "Passed in HSE06 and DD-r²SCAN, and missed in the other two. 55 of 57 were found, and missed by 0.13 eV on average (10% of the gap), and by up to 0.67. DD-r²SCAN's missed by 0.13, HISS's by 0.18 and r²SCAN's by 0.28. Differences within a host missed by 0.14 eV, which is 90% of their mean size, though those over 0.2 eV had the right sign in 93% of pairs. The only three in oxides (Ga₂O₃ and ZnO) were all about 0.4 eV too shallow (34 to 71% of their depth). HSE06's gaps of GaN and AlN are 8% too narrow, and the other hybrids' 5 to 16% too wide. Oxides' gaps may be further off.", "relaxation_energies": "Missed. 20 were too large by 0.17 eV on average (53% of the measured mean), as an offset and not a factor, and the other hybrids' were larger still. In GaN about 0.07 eV of that comes from how the measured ones are defined. Changes within a host were good to 28%, and those over 0.1 eV had the right sign in 96% of pairs. Ten phonon energies were 37% too low, largely as they leave out the ions beyond the cell.", "light": "Missed. All 16 energies were too low, by 0.45 eV on average (17%; DD-r²SCAN's missed by 12% and HISS's by 11%) and by up to 1.3 in ZnO, though changes over 0.2 eV within a host all had the right sign. Ten widths in GaN were within 11% on average, but their order was unreliable.", "cross_sections": "Missed badly. 30 of 44 got a value. The 16 that release under three times their relaxation energy were off by a median factor of 10, and by up to 10⁵. The other 14 were off by a median factor of about 6,000, and by up to 10¹⁰ or more, nearly all too low, as were all 7 at attractive centres.", "barriers": "Missed. The cross-sections' own had a value for only 11, which missed by 0.02 eV on average, or as much as their size. Of the 16 classical barriers on the curves, 8 were under 0.1 eV, and the rest were 0.12 to 2.3 eV. So a high barrier or a small cross-section here doesn't show that the real capture is slow."}, "known_error": "A random sample, of 69 levels of 25 defects, was repeated in HSE06 in a cell about twice as large, at one k-point. In gaps over 2 eV the levels moved by 0.3% of the gap on average, the relaxation energies by 1.5% of their mean and the barriers by 5% of theirs. In narrower gaps those were 1.3%, 7% and 27%, the last mostly in a few cases. Cross-sections typically moved under twofold, but at worst by over 10⁵ (in Ge). By the later, fuller set of those repeats, about one in nine distances between the minima, and one in seven Huang–Rhys factors, moved by 10% or more. Searching 26 crossings in all coordinates changed their barriers by about 20% of their mean, and lowered 5 by over 0.1 eV. In a small cell, VASP's HSE06 repeated 172 sums of the two relaxation energies to 0.3% of their mean in the wider gaps, and to 0.5% in the narrower. In one more it ended in another electronic state, and was 55% higher. A barrier that rests on an extended curve is rough. Searching 61 defects again, with three times the random moves, found a lower state at 7 of their 183 stable charges (4%).", "definitions": "Q is the mass-weighted distance along the straight line from the higher charge's minimum (x = 0) to the lower's (x = 1). A charge's relaxation energy is its energy at the other's structure above its own minimum. Its phonon energy is from the cell's curvature along Q about that minimum, and its Huang–Rhys factor counts the phonons in its relaxation. A barrier on the curves is the least classical energy at which the two states meet, with the carrier at its band's edge. Tunnelling or a crossing off the line can make a real activation energy far lower, and a repulsive centre's field adds to it. Marcus's is (released − λ)²/4λ, for the mean relaxation energy λ, where the two are within twofold. A capture is inverted if it releases more than the final charge's relaxation energy. Light's energies are vertical ones, between the level and that band's edge. They're given where they lie in the gap and both charges keep the carrier on the defect, and don't show that it glows. A width is at half height, for a Gaussian. It takes one vibration along the line for all those in the cell, and so is narrower than they would give wherever soft and stiff ones both take part. A cross-section is for direct capture by many phonons alone, into one final structure, and is the coefficient over √(3kT/m), with the density-of-states mass. It leaves out capture through excited or hydrogen-like states, other vibrations, Auger capture and light, so a real one can be far larger. The carrier is taken to be in its band, though many oxides trap holes by themselves. A host's atom between the sites, with an empty site beside it, has sometimes just swung aside by about 1 Å, with its bonds whole. A small v is a vacancy.", "notes_with_values_in_HSE06_unless_they_name_another_method": ["In this host HSE06 traps a hole with no defect, about 0.35 eV from its band's edge. So a defect binds one only by as much as its level is deeper than that.", "Some of these results are doubtful; see the notes after them."], "band_gap_eV": {"HSE06": 5.62, "DD-r²SCAN": 6.33, "HISS": 6.49, "r²SCAN": 4.47}, "level_above_valence_band_eV": {"HSE06": 5.46, "DD-r²SCAN": 5.99, "HISS": 6.36, "r²SCAN": 4.68}, "distance_between_the_minima_u½Å": {"HSE06": 6.63, "DD-r²SCAN": 5.67, "HISS": 5.57, "r²SCAN": 6.45}, "longest_move_of_an_atom_Å": {"HSE06": 0.48, "DD-r²SCAN": 0.38, "HISS": 0.38, "r²SCAN": 0.5}, "part_of_each_relaxation_energy_from_ions_beyond_the_cell_eV": 0.29, "states": [{"charge": -5, "net_spin_μB": 1, "structure_in_HSE06": "One W lies 0.87 Å from a 7-fold site of Hf, with 5 O at 2.06 to 2.45 Å, 1 Hf at 2.83 Å and 1 Zr at 2.85 Å. Of the host's other atoms, these have drawn together: Zr–O from 3.53 to 2.88 Å and O–Hf from 3.44 to 2.52 Å.", "relaxation_energy_eV": {"HSE06": 1.03, "DD-r²SCAN": 1.07, "HISS": 1.13, "r²SCAN": 0.98}, "phonon_energy_meV": {"HSE06": 18, "DD-r²SCAN": 18, "HISS": 19, "r²SCAN": 18}, "Huang_Rhys_factor": {"HSE06": 44.0, "DD-r²SCAN": 47.0, "HISS": 48.0, "r²SCAN": 42.0}}, {"charge": -6, "net_spin_μB": 0, "structure_in_HSE06": "One W lies 0.99 Å from a 7-fold site of Hf, with 4 O at 2.04 to 2.54 Å, 1 Zr at 2.79 Å and 2 Hf at 2.81 to 2.83 Å. Of the host's other atoms, these have drawn together: O–Zr from 3.23 to 2.23 Å, Zr–O from 3.23 to 2.20 Å and O–Hf from 3.44 to 2.72 Å.", "relaxation_energy_eV": {"HSE06": 1.14, "DD-r²SCAN": 1.16, "HISS": 1.23, "r²SCAN": 0.84}, "phonon_energy_meV": {"HSE06": 28, "DD-r²SCAN": 26, "HISS": 26, "r²SCAN": 27}, "Huang_Rhys_factor": {"HSE06": 34.0, "DD-r²SCAN": 36.0, "HISS": 39.0, "r²SCAN": 24.0}}], "electron_capture": {"reaction": "W_Hf(-5) + e⁻ → W_Hf(-6)", "centre": "repulsive", "energy_released_eV": {"HSE06": 0.16, "DD-r²SCAN": 0.34, "HISS": 0.14, "r²SCAN": -0.21}, "Marcus's_barrier_eV": {"HSE06": 0.2, "DD-r²SCAN": 0.13, "HISS": 0.23, "r²SCAN": 0.34}, "absorbed_light_that_frees_the_carrier_eV": {"HSE06": 1.18, "DD-r²SCAN": 1.41, "HISS": 1.27, "r²SCAN": 0.77}, "doubts_on_the_cross_section": "A point charge overstates the repulsion of so heavy or weakly screened a carrier.", "direct_multiphonon_cross_section_at_300_K_cm²": {"HSE06": "under 1e-24", "DD-r²SCAN": "under 1e-24", "HISS": "under 1e-24", "r²SCAN": "under 1e-24"}, "in_HSE06": {"coupling_eV_per_u½Å": 0.011, "coupling_taken_at": "W_Hf(-6)", "Sommerfeld_factor_at_300_K": 4.8e-08}}, "hole_capture": {"reaction": "W_Hf(-6) + h⁺ → W_Hf(-5)", "centre": "attractive", "energy_released_eV": {"HSE06": 5.46, "DD-r²SCAN": 5.99, "HISS": 6.36, "r²SCAN": 4.68}, "barrier_rests_on_an_extended_curve_in": "HSE06, DD-r²SCAN, HISS and r²SCAN", "barrier_on_the_curves_eV": {"HSE06": "over 2.5", "DD-r²SCAN": "over 2.5", "HISS": "over 2.5", "r²SCAN": "over 2.5"}, "Marcus's_barrier_eV": {"HSE06": "over 2.5", "DD-r²SCAN": "over 2.5", "HISS": "over 2.5", "r²SCAN": "over 2.5"}, "emitted_light_eV": {"HSE06": 4.44, "DD-r²SCAN": 4.92, "HISS": 5.23, "r²SCAN": 3.7}, "its_width_at_0_K_eV": {"HSE06": 0.42, "DD-r²SCAN": 0.43, "HISS": 0.43, "r²SCAN": 0.42}, "doubts_on_the_cross_section": "In HSE06 the capture releases over three times its relaxation energy, where one vibration gives far too little, and other routes usually take over. An attractive centre often captures much faster through its hydrogen-like states.", "direct_multiphonon_cross_section_at_300_K_cm²": {"HSE06": "under 1e-24", "DD-r²SCAN": "under 1e-24", "HISS": "under 1e-24", "r²SCAN": "under 1e-24"}, "in_HSE06": {"coupling_eV_per_u½Å": 0.018, "coupling_taken_at": "W_Hf(-6)", "Sommerfeld_factor_at_300_K": 54.0}}, "agreement_between_methods": {"the_level_lies": {"in the gap's upper half": "HSE06, DD-r²SCAN and HISS", "outside the gap": "r²SCAN"}, "the_lower_barrier_on_the_curves_is": {"the electron's": "HSE06, DD-r²SCAN, HISS and r²SCAN"}, "the_electron's_capture_is": {"not inverted": "HSE06, DD-r²SCAN, HISS and r²SCAN"}, "the_hole's_capture_is": {"inverted": "HSE06, DD-r²SCAN, HISS and r²SCAN"}, "range_of_λ_among_the_hybrids_as_percent_of_its_mean": 8}, "atoms_in_HSE06": {"orbital_that_takes_the_carrier": "By Löwdin's projections at x = 0.4 and one k-point, which can make like atoms differ, it has 56% on W1 (mostly d), 5% on Zr1 (mostly d) and 5% on Hf2 (mostly d), and 3% on the half of the atoms that is furthest from the defect.", "bonds_and_near_distances_that_change_most_Å_from_-5_to_-6": ["O3–Zr2 2.924 → 2.233", "Zr3–O2 2.732 → 2.195", "O4–W1 2.356 → 2.810", "Zr2–O7 2.159 → 2.600", "O6–Zr2 2.298 → 2.558", "O1–Hf3 2.517 → 2.719"], "columns": "atom | place at x = 0, in Å from the defect's middle | move to x = 1, in Å | moments at x = 0 and 1, in μB | Bader charges likewise", "nearest_atoms": ["W1 | 0.00 0.00 0.00 | -0.10 0.21 -0.12 | 0.76 0.00 | 0.69 0.39", "O1 | 0.03 -0.10 2.06 | 0.06 0.07 -0.16 | 0.03 0.00 | -1.35 -1.34", "O2 | -1.14 0.70 -1.61 | -0.30 -0.35 -0.15 | 0.04 0.00 | -1.34 -1.34", "O3 | 1.41 0.36 -1.53 | -0.18 0.24 -0.17 | 0.02 0.00 | -1.34 -1.37", "O4 | 0.97 -2.03 0.70 | 0.07 -0.17 0.07 | 0.01 0.00 | -1.37 -1.36", "O5 | -1.73 -1.57 0.74 | 0.02 0.01 -0.03 | 0.01 0.00 | -1.37 -1.37", "Hf1 | 2.20 1.76 -0.27 | 0.02 0.08 -0.04 | 0.02 0.00 | 2.42 2.40", "Zr1 | -0.49 1.92 2.05 | 0.02 0.03 -0.01 | -0.01 0.00 | 2.41 2.40", "Hf2 | -2.42 1.75 -0.34 | -0.01 0.01 -0.01 | 0.04 0.00 | 2.45 2.37", "Zr2 | -0.48 1.96 -3.08 | 0.12 -0.20 0.34 | 0.02 0.00 | 2.71 2.50", "Zr3 | -3.10 -0.61 -2.98 | 0.02 0.06 0.08 | 0.01 0.00 | 2.72 2.71", "Hf3 | -0.15 -0.68 4.50 | 0.01 -0.01 0.03 | 0.01 0.00 | 2.76 2.76", "O6 | 1.11 3.04 -4.34 | 0.04 0.03 0.00 | 0.00 0.00 | -1.40 -1.39", "O7 | -1.55 3.37 -4.32 | -0.04 0.04 -0.01 | 0.00 0.00 | -1.40 -1.40"]}, "curves_in_HSE06": {"columns": "x | Q in u½Å | the cell's energy in eV above its own minimum, of W_Hf(-5) | of W_Hf(-6). Brackets mark a point that the curve leaves out, as one charge's electrons are changing their state there or before it, and a dash one that wasn't obtained.", "points": ["-0.85 | -5.62 | 2.645 | –", "-0.67 | -4.42 | 1.436 | (2.488)", "-0.47 | -3.14 | 0.622 | (1.648)", "-0.35 | -2.34 | 0.312 | (1.309)", "0.00 | 0.00 | 0.000 | 0.858", "0.20 | 1.33 | 0.052 | 0.807", "0.40 | 2.65 | 0.156 | 0.698", "0.60 | 3.98 | 0.271 | 0.424", "0.80 | 5.31 | 0.434 | 0.133", "1.00 | 6.63 | 0.740 | 0.000", "1.22 | 8.07 | 1.379 | 0.223", "1.35 | 8.93 | 1.998 | 0.631", "1.49 | 9.91 | (3.002) | 1.438", "1.63 | 10.84 | – | 2.647"]}, "host_crystal": {"primitive_cell_Å": ["0.0000 5.0511 0.0000", "-0.0077 0.0000 5.0781", "5.2654 0.0000 -0.0080"], "supercell_matrix": [[-2, 1, -1], [1, -2, -1], [-1, -2, 1]], "nearest_image_Å": 12.5, "means_over_directions_in_r²SCAN": {"optical_permittivity": 4.88, "static_permittivity": 23.6, "mean_longitudinal_optical_phonon_meV": 83}, "masses_of_one_band_and_valley_in_HSE06": {"electron": {"density_of_states": 1.8, "harmonic_mean": 1.8}, "hole": {"density_of_states": 2.5, "harmonic_mean": 1.7}}}, "notes_on_the_results": {"notes_with_values_in_HSE06_unless_they_name_another_method": ["W_Hf(-5) is never the lowest charge (a negative U), by at least 0.10 eV: -4 and -6 are equal at 5.57 eV from the valence band's edge.", "The search for starts, in HSE06 or r²SCAN, met a state well under its own lowest W_Hf(-6), at this charge or another, in which the host had rearranged further or another defect had formed. That state wasn't taken as a start.", "At the other charge's structure W_Hf(-6) has a lower electronic state than the one whose values are given: by 0.15 eV in HSE06 (net spin 0 μB), 0.18 eV in DD-r²SCAN (net spin 0 μB), 0.20 eV in HISS (net spin 0 μB) and 0.13 eV in r²SCAN (net spin 0 μB).", "In HSE06, DD-r²SCAN, HISS and r²SCAN the charge correction of W_Hf(-5) is large or fits poorly, so the level is less sure.", "In HSE06, DD-r²SCAN, HISS and r²SCAN the charge correction of W_Hf(-6) is large or fits poorly, so the level is less sure.", "In r²SCAN the level lies outside the gap, so one of the two charges would give up its carrier to a band.", "In r²SCAN the relaxation energy of W_Hf(-6) is from a calculated point that the curves leave out, where the carrier has partly spread. The extended curve passes above it, at 1.50 eV, since the spreading lowers that point and the extension can overshoot.", "In r²SCAN the carrier changes its orbital on the defect between the minima. The curves keep to one orbital, so barriers beyond that change are less sure.", "With no defect, this host traps electrons in HSE06, and this level is little deeper than that, if at all. "]}, "run_times": ["HSE06 relaxation and search for lower electronic states in our DFT code, 3 runs (144 atoms): 41 to 52 s each on one H100.", "HSE06 in our DFT code: both charges' relaxations, the points of both curves, and the searches for lower electronic states (144 atoms): 305 s on one H100.", "HSE06 relaxation of the perfect supercell, and band edges in the primitive cell, in our DFT code (144 atoms): 24 s on one H200.", "HSE06 electron–phonon couplings with the band edges in our DFT code (144 atoms): 65 s on one H100.", "DD-r²SCAN in our DFT code: both charges' relaxations, the points of both curves, and the searches for lower electronic states (144 atoms): 335 s on one H100.", "DD-r²SCAN relaxation of the perfect supercell, and band edges in the primitive cell, in our DFT code (144 atoms): 24 s on one H200.", "HISS in our DFT code: both charges' relaxations, the points of both curves, and the searches for lower electronic states (144 atoms): 324 s on one H100.", "HISS relaxation of the perfect supercell, and band edges in the primitive cell, in our DFT code (144 atoms): 34 s on one H200.", "r²SCAN in our DFT code: both charges' relaxations, the points of both curves, and the searches for lower electronic states (144 atoms): 7,571 s on 32 vCPUs (Intel Xeon).", "r²SCAN relaxation of the perfect supercell, and band edges in the primitive cell, in our DFT code (144 atoms): 17 s on 32 vCPUs (AMD EPYC)."]}